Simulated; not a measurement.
{"formula": "InSnSb2", "space_group": "R-3m", "property": "electric field gradients and quadrupole couplings", "method": {"name": "r²SCAN+rVV10", "program": "dft", "known_error": "In our tests on 74 crystals, 83 quadrupole couplings of various elements lay typically 10% from the measured ones, and within 25% four times in five, though small ones can be far off."}, "notes": ["The gradients are for atoms at rest. Vzz is the tensor's principal value of largest size. A coupling is the size of eQVzz/h, for the isotope's tabulated quadrupole moment Q (Stone, IAEA, INDC(NDS)-0833, 2021).", "Spin–orbit coupling is left out, which can move the gradients at and beside In, Sn and Sb. In our tests it moved some heavy elements' by next to nothing, and Bi's in Bi₂Se₃ by over half."], "caution": "Some of these results are doubtful; see the notes after them.", "values": {"sites": {"In": {"Vzz_1e21_V_per_m2": -0.61, "asymmetry": 0.0, "isotope": "115In", "quadrupole_coupling_size_MHz": 11.4, "highest_NQR_line_MHz": 1.91}, "Sn": {"Vzz_1e21_V_per_m2": 0.67, "asymmetry": 0.0}, "Sb": {"Vzz_1e21_V_per_m2": -0.18, "asymmetry": 0.0, "Vzz_axis": "along c", "isotope": "121Sb", "quadrupole_coupling_size_MHz": 2.42, "highest_NQR_line_MHz": 0.726}}}, "structure": {"cell": {"a": 4.292, "c": 21.125}, "sites": [["In", "3a", 0, 0, 0], ["Sn", "3b", 0, 0, 0.5], ["Sb", "6c", 0, 0, 0.2502]], "relaxed_in": "r²SCAN+rVV10", "starting_structure": "a calculated one from the Alexandria database"}, "ground_state": {"method": "r²SCAN+rVV10", "program": "dft", "energy_above_hull_meV_per_atom": 73, "magnetic_order": "none"}, "notes_on_the_results": {"notes": ["At Sb, a coarser mesh of k-points changes the gradient by 11%.", "By Löwdin's projections, Sb's p orbital along the axis of Vzz holds 1.12 electrons, and the two across it 1.12 each on average. These counts move charge from anions to cations, so they compare only between sites with like neighbours, and to about 0.03 electron. In our tests an imbalance of under 0.2 electron followed the gradient poorly.", "At In and Sn, a coarser mesh of k-points may change the gradient by up to a quarter, or by 0.04 × 10²¹ V/m² where it is small."]}, "run_times": {"this_property": ["r²SCAN+rVV10 single point with electric field gradients, 2 runs (4 atoms): 8 s (4,000 k-points) and 12 s (8,788 k-points) on 16 vCPUs (AMD EPYC).", "r²SCAN+rVV10 single point (4 atoms, 2,048 k-points): 19 s on 4 vCPUs (AMD EPYC).", "Together these used 6.6 vCPU-minutes."]}}